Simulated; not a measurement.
{"property": "capture of carriers at a defect's level", "host": "α-Al₂O₃", "formula": "Al2O3", "space_group": "R-3c", "defect": "C on a site of Al next to Y on a site of Al", "symbol": "C_Al–Y_Al", "level": "(+1/0)", "series": ["Capture at the levels of C_Al–Y_Al in α-Al₂O₃", "Capture at the (+1/0) level of C_Al in α-Al₂O₃, alone and with a neighbouring defect", "Capture at the (+1/0) level of Y_Al in α-Al₂O₃, alone and with a neighbouring defect"], "method": "Every value is calculated by DFT, and not measured, in our plane-wave PAW DFT code. Each is under its method's name: the screened hybrid HSE06; DD-r²SCAN, which is r²SCAN with a share of 1/ε∞ = 0.322 of unscreened exact exchange; the middle-range hybrid HISS; or plain r²SCAN, whose gap is too narrow. The cell has 190 sites, on r²SCAN's lattice, with one mean-value k-point and smooth cutoffs centred on 510 eV (HSE06 and HISS) and 540 eV (DD-r²SCAN and r²SCAN). Each charge's start came from a search of many sites, shapes and spins in r²SCAN and HSE06, on an earlier build. HSE06 relaxed those starts. To find two states that a downhill path joins, one charge's structure is then given the other charge and relaxed. Each method relaxed both states at those spins, and followed each along the line through the minima, with closed shells kept unpolarised. Lower electronic states were searched for at both minima's structures, and not at the other points. The points take a looser SCF tolerance than the default, which moved a test's energy by under 0.2 meV. Where the carrier leaves its orbital on the defect, the difference of the two curves is extended as a straight line. Levels have Kumagai and Oba's correction (Phys. Rev. B 89, 195205), and count from that method's own band edges. The ions beyond the cell are added, as a second vibration that a point charge displaces, to the relaxation energies, Huang–Rhys factors, light, barriers and cross-sections. Cross-sections follow Alkauskas, Yan and Van de Walle (Phys. Rev. B 90, 075202), on each method's anharmonic curves. All take HSE06's electron–phonon coupling with the bands within 26 meV of the edge, uncorrected for the cell's charge, and a point charge's Sommerfeld factor at HSE06's harmonic mean mass. That analysis is by our own code. There is no spin–orbit coupling, dispersion term, vibrational entropy or narrowing of the gap by vibrations.", "lab_check": {"result": "This kind missed most of the marks that were set before it was compared with measurements. Only its levels passed. The figures are HSE06's, mostly for Si, Ge and GaN, and no gate oxide or silicon nitride was checked.", "levels": "Passed in HSE06 and DD-r²SCAN, and missed in the other two. 55 of 57 were found, and missed by 0.13 eV on average (10% of the gap), and by up to 0.67. DD-r²SCAN's missed by 0.13, HISS's by 0.18 and r²SCAN's by 0.28. Differences within a host missed by 0.14 eV, which is 90% of their mean size, though those over 0.2 eV had the right sign in 93% of pairs. The only three in oxides (Ga₂O₃ and ZnO) were all about 0.4 eV too shallow (34 to 71% of their depth). HSE06's gaps of GaN and AlN are 8% too narrow, and the other hybrids' 5 to 16% too wide. Oxides' gaps may be further off.", "relaxation_energies": "Missed. 20 were too large by 0.17 eV on average (53% of the measured mean), as an offset and not a factor, and the other hybrids' were larger still. In GaN about 0.07 eV of that comes from how the measured ones are defined. Changes within a host were good to 28%, and those over 0.1 eV had the right sign in 96% of pairs. Ten phonon energies were 37% too low, largely as they leave out the ions beyond the cell.", "light": "Missed. All 16 energies were too low, by 0.45 eV on average (17%; DD-r²SCAN's missed by 12% and HISS's by 11%) and by up to 1.3 in ZnO, though changes over 0.2 eV within a host all had the right sign. Ten widths in GaN were within 11% on average, but their order was unreliable.", "cross_sections": "Missed badly. 30 of 44 got a value. The 16 that release under three times their relaxation energy were off by a median factor of 10, and by up to 10⁵. The other 14 were off by a median factor of about 6,000, and by up to 10¹⁰ or more, nearly all too low, as were all 7 at attractive centres.", "barriers": "Missed. The cross-sections' own had a value for only 11, which missed by 0.02 eV on average, or as much as their size. Of the 16 classical barriers on the curves, 8 were under 0.1 eV, and the rest were 0.12 to 2.3 eV. So a high barrier or a small cross-section here doesn't show that the real capture is slow."}, "known_error": "A random sample, of 69 levels of 25 defects, was repeated in HSE06 in a cell about twice as large, at one k-point. In gaps over 2 eV the levels moved by 0.3% of the gap on average, the relaxation energies by 1.5% of their mean and the barriers by 5% of theirs. In narrower gaps those were 1.3%, 7% and 27%, the last mostly in a few cases. Cross-sections typically moved under twofold, but at worst by over 10⁵ (in Ge). By the later, fuller set of those repeats, about one in nine distances between the minima, and one in seven Huang–Rhys factors, moved by 10% or more. Searching 26 crossings in all coordinates changed their barriers by about 20% of their mean, and lowered 5 by over 0.1 eV. In a small cell, VASP's HSE06 repeated 172 sums of the two relaxation energies to 0.3% of their mean in the wider gaps, and to 0.5% in the narrower. In one more it ended in another electronic state, and was 55% higher. A barrier that rests on an extended curve is rough. Searching 61 defects again, with three times the random moves, found a lower state at 7 of their 183 stable charges (4%).", "definitions": "Q is the mass-weighted distance along the straight line from the higher charge's minimum (x = 0) to the lower's (x = 1). A charge's relaxation energy is its energy at the other's structure above its own minimum. Its phonon energy is from the cell's curvature along Q about that minimum, and its Huang–Rhys factor counts the phonons in its relaxation. A barrier on the curves is the least classical energy at which the two states meet, with the carrier at its band's edge. Tunnelling or a crossing off the line can make a real activation energy far lower, and a repulsive centre's field adds to it. Marcus's is (released − λ)²/4λ, for the mean relaxation energy λ, where the two are within twofold. A capture is inverted if it releases more than the final charge's relaxation energy. Light's energies are vertical ones, between the level and that band's edge. They're given where they lie in the gap and both charges keep the carrier on the defect, and don't show that it glows. A width is at half height, for a Gaussian. It takes one vibration along the line for all those in the cell, and so is narrower than they would give wherever soft and stiff ones both take part. A cross-section is for direct capture by many phonons alone, into one final structure, and is the coefficient over √(3kT/m), with the density-of-states mass. It leaves out capture through excited or hydrogen-like states, other vibrations, Auger capture and light, so a real one can be far larger. The carrier is taken to be in its band, though many oxides trap holes by themselves. A host's atom between the sites, with an empty site beside it, has sometimes just swung aside by about 1 Å, with its bonds whole. A small v is a vacancy.", "notes_with_values_in_HSE06_unless_they_name_another_method": ["Some of these results are doubtful; see the notes after them."], "band_gap_eV": {"HSE06": 8.11, "DD-r²SCAN": 10.15, "HISS": 9.45, "r²SCAN": 7.15}, "level_above_valence_band_eV": {"HSE06": 4.69, "DD-r²SCAN": 5.65, "HISS": 5.29, "r²SCAN": 3.78}, "distance_between_the_minima_u½Å": {"HSE06": 1.93, "DD-r²SCAN": 1.93, "HISS": 1.91, "r²SCAN": 1.92}, "longest_move_of_an_atom_Å": {"HSE06": 0.29, "DD-r²SCAN": 0.28, "HISS": 0.28, "r²SCAN": 0.28}, "part_of_each_relaxation_energy_from_ions_beyond_the_cell_eV": 0.39, "states": [{"charge": 1, "net_spin_μB": 0, "structure_in_HSE06": "One C lies 0.91 Å from a 6-fold site of Al, with 3 O at 1.29 Å. One Y lies 0.31 Å from a 6-fold site of Al, with 6 O at 1.99 to 2.38 Å and 1 C at 3.12 Å. Those two atoms are 3.12 Å apart.", "relaxation_energy_eV": {"HSE06": 2.33, "DD-r²SCAN": 2.49, "HISS": 2.45, "r²SCAN": 2.24}, "phonon_energy_meV": {"HSE06": 67, "DD-r²SCAN": 70, "HISS": 70, "r²SCAN": 67}, "Huang_Rhys_factor": {"HSE06": 32.0, "DD-r²SCAN": 33.0, "HISS": 33.0, "r²SCAN": 31.0}}, {"charge": 0, "net_spin_μB": 1, "structure_in_HSE06": "One C lies between the sites, with 3 O at 1.37 to 1.39 Å. One Y lies 0.32 Å from a 6-fold site of Al, with 7 O at 1.98 to 2.98 Å. A 6-fold site of Al is empty, 1.20 Å from the C and 2.62 Å from the Y. Those two atoms are 3.19 Å apart.", "relaxation_energy_eV": {"HSE06": 1.85, "DD-r²SCAN": 1.99, "HISS": 1.94, "r²SCAN": 1.83}, "phonon_energy_meV": {"HSE06": 64, "DD-r²SCAN": 67, "HISS": 66, "r²SCAN": 64}, "Huang_Rhys_factor": {"HSE06": 26.0, "DD-r²SCAN": 27.0, "HISS": 27.0, "r²SCAN": 26.0}}], "electron_capture": {"reaction": "C_Al–Y_Al(+1) + e⁻ → C_Al–Y_Al(0)", "centre": "attractive", "energy_released_eV": {"HSE06": 3.43, "DD-r²SCAN": 4.5, "HISS": 4.16, "r²SCAN": 3.37}, "Marcus's_barrier_eV": {"HSE06": 0.21, "DD-r²SCAN": 0.57, "HISS": 0.44, "r²SCAN": 0.22}, "emitted_light_eV": {"HSE06": 1.57, "DD-r²SCAN": 2.51, "HISS": 2.21, "r²SCAN": 1.54}, "its_width_at_0_K_eV": {"HSE06": 0.71, "DD-r²SCAN": 0.74, "HISS": 0.74, "r²SCAN": 0.71}, "absorbed_light_that_frees_the_carrier_eV": {"HSE06": 5.75, "DD-r²SCAN": 6.99, "HISS": 6.61, "r²SCAN": 5.61}, "doubts_on_the_cross_section": "An attractive centre often captures much faster through its hydrogen-like states.", "direct_multiphonon_cross_section_at_300_K_cm²": {"HSE06": 1.7e-17, "DD-r²SCAN": 8.2e-23, "HISS": 7.9e-21, "r²SCAN": 2.3e-17}, "its_range_among_the_hybrids_in_decades": 5.3, "in_HSE06": {"coupling_eV_per_u½Å": 0.11, "coupling_taken_at": "C_Al–Y_Al(0)", "Sommerfeld_factor_at_300_K": 10.0, "coefficient_at_300_K_cm³_per_s": 3.3e-10, "cross_section_cm²": {"150 K": 2.4e-17, "450 K": 2.4e-17}, "its_activation_energy_near_300_K_eV": 0.01}}, "hole_capture": {"reaction": "C_Al–Y_Al(0) + h⁺ → C_Al–Y_Al(+1)", "centre": "neutral", "energy_released_eV": {"HSE06": 4.69, "DD-r²SCAN": 5.65, "HISS": 5.29, "r²SCAN": 3.78}, "Marcus's_barrier_eV": {"HSE06": 0.81, "DD-r²SCAN": 1.3, "HISS": 1.09, "r²SCAN": 0.38}, "emitted_light_eV": {"HSE06": 2.36, "DD-r²SCAN": 3.16, "HISS": 2.84, "r²SCAN": 1.54}, "its_width_at_0_K_eV": {"HSE06": 0.94, "DD-r²SCAN": 0.99, "HISS": 0.99, "r²SCAN": 0.89}, "absorbed_light_that_frees_the_carrier_eV": {"HSE06": 6.54, "DD-r²SCAN": 7.64, "HISS": 7.23, "r²SCAN": 5.61}, "doubts_on_the_cross_section": "With the coupling at C_Al–Y_Al(0) instead, HSE06 gives 4.7e-23 cm².", "direct_multiphonon_cross_section_at_300_K_cm²": {"HSE06": 2.8e-21, "DD-r²SCAN": 1.3e-24, "HISS": 7.1e-23, "r²SCAN": 2e-18}, "its_range_among_the_hybrids_in_decades": 3.3, "in_HSE06": {"coupling_eV_per_u½Å": 0.013, "coupling_taken_at": "C_Al–Y_Al(+1)", "Sommerfeld_factor_at_300_K": 1.0, "coefficient_at_300_K_cm³_per_s": 2.3e-14, "cross_section_cm²": {"150 K": 1.7e-21, "450 K": 9.5e-21}, "its_activation_energy_near_300_K_eV": 0.05}}, "agreement_between_methods": {"the_level_lies": {"in the gap's upper half": "HSE06, DD-r²SCAN, HISS and r²SCAN"}, "the_lower_barrier_on_the_curves_is": {"neither, within 0.05 eV or both too high": "HSE06", "the hole's": "DD-r²SCAN, HISS and r²SCAN"}, "the_electron's_capture_is": {"inverted": "HSE06, DD-r²SCAN, HISS and r²SCAN"}, "the_hole's_capture_is": {"inverted": "HSE06, DD-r²SCAN, HISS and r²SCAN"}, "range_of_λ_among_the_hybrids_as_percent_of_its_mean": 7}, "atoms_in_HSE06": {"orbital_that_takes_the_carrier": "By Löwdin's projections at x = 0.5 and one k-point, which can make like atoms differ, it has 57% on C1 (mostly p), 10% on O1 (mostly p), 9% on O3 (mostly p) and 9% on O2 (mostly p), and 1% on the half of the atoms that is furthest from the defect.", "bonds_and_near_distances_that_change_most_Å_from_+1_to_0": ["Al4–O2 2.314 → 2.180", "O1–Al1 2.304 → 2.175", "O2–Al2 2.258 → 2.133", "O3–Al3 2.329 → 2.205", "O9–Y1 3.087 → 2.979", "O3–C1 1.288 → 1.386"], "columns": "atom | place at x = 0, in Å from the defect's middle | move to x = 1, in Å | moments at x = 0 and 1, in μB | Bader charges likewise", "nearest_atoms": ["C1 | -0.01 -1.32 0.83 | -0.01 0.00 0.29 | 0.00 0.52 | 2.40 1.65", "Y1 | 0.01 1.32 -0.83 | -0.03 -0.08 0.05 | 0.00 0.01 | 2.22 2.23", "O1 | -0.65 -0.21 0.87 | -0.02 0.08 0.06 | 0.00 0.10 | -1.40 -1.41", "O2 | -0.66 -2.43 0.82 | -0.08 -0.04 0.02 | 0.00 0.09 | -1.42 -1.44", "O3 | 1.28 -1.32 0.86 | 0.06 -0.03 0.01 | 0.00 0.09 | -1.42 -1.43", "O4 | 0.95 -0.28 -1.53 | 0.02 0.00 -0.03 | 0.00 0.00 | -1.59 -1.59", "O5 | -1.97 1.57 -1.43 | 0.01 0.02 -0.02 | 0.00 0.00 | -1.66 -1.66", "O7 | 1.48 1.51 0.88 | 0.01 -0.01 0.00 | 0.00 0.00 | -1.67 -1.68", "O8 | -0.81 2.69 0.87 | -0.01 0.01 0.00 | 0.00 0.00 | -1.68 -1.68", "O9 | -1.55 -1.26 -1.51 | 0.02 0.04 -0.01 | 0.00 0.00 | -1.70 -1.70", "Al1 | 0.03 1.57 2.18 | -0.02 -0.04 -0.02 | 0.00 0.01 | 2.58 2.58", "Al2 | -2.48 -2.65 2.15 | 0.04 0.00 -0.02 | 0.00 0.01 | 2.58 2.58", "Al3 | 2.31 -2.73 -0.69 | -0.05 0.06 0.04 | 0.00 0.01 | 2.59 2.59", "Al4 | -2.42 -2.56 -0.68 | 0.08 0.03 0.04 | 0.00 0.01 | 2.58 2.59"]}, "curves_in_HSE06": {"columns": "x | Q in u½Å | the cell's energy in eV above its own minimum, of C_Al–Y_Al(+1) | of C_Al–Y_Al(0). Brackets mark a point that the curve leaves out, as one charge's electrons are changing their state there or before it, and a dash one that wasn't obtained.", "points": ["-1.15 | -2.22 | 2.593 | 5.039", "-0.84 | -1.62 | 1.395 | 3.836", "-0.55 | -1.05 | 0.598 | 2.899", "-0.26 | -0.51 | 0.141 | 2.121", "0.00 | 0.00 | 0.000 | 1.460", "0.25 | 0.48 | 0.127 | 0.894", "0.50 | 0.96 | 0.501 | 0.426", "0.75 | 1.45 | 1.111 | 0.112", "1.00 | 1.93 | 1.931 | 0.000", "1.28 | 2.47 | 3.064 | 0.151", "1.56 | 3.01 | 4.346 | 0.599", "1.86 | 3.59 | 5.817 | 1.388", "2.19 | 4.23 | (7.457) | 2.575"]}, "host_crystal": {"primitive_cell_Å": ["-4.7596 0.0000 0.0000", "2.3798 -4.1219 0.0000", "-2.3798 1.3740 4.3321"], "supercell_matrix": [[-2, -3, -1], [0, 2, -1], [3, 0, -1]], "nearest_image_Å": 12.7, "means_over_directions_in_r²SCAN": {"optical_permittivity": 3.1, "static_permittivity": 10.1, "mean_longitudinal_optical_phonon_meV": 108}, "masses_of_one_band_and_valley_in_HSE06": {"electron": {"density_of_states": 0.38, "harmonic_mean": 0.38}, "hole": {"density_of_states": 2.1, "harmonic_mean": 0.9}}}, "notes_on_the_results": {"notes_with_values_in_HSE06_unless_they_name_another_method": ["In C_Al–Y_Al(0), C has left its site."]}, "run_times": ["HSE06 relaxation and search for lower electronic states in our DFT code, 3 runs (190 atoms): 19 to 21 s each on one H100.", "HSE06 in our DFT code: both charges' relaxations, the points of both curves, and the searches for lower electronic states (190 atoms): 201 s on one H100.", "HSE06 relaxation of the perfect supercell, and band edges in the primitive cell, in our DFT code (190 atoms): 22 s on one H200.", "HSE06 electron–phonon couplings with the band edges in our DFT code (190 atoms): 129 s on one H100.", "DD-r²SCAN in our DFT code: both charges' relaxations, the points of both curves, and the searches for lower electronic states (190 atoms): 210 s on one H100.", "DD-r²SCAN relaxation of the perfect supercell, and band edges in the primitive cell, in our DFT code (190 atoms): 14 s on one H200.", "HISS in our DFT code: both charges' relaxations, the points of both curves, and the searches for lower electronic states (190 atoms): 253 s on one H100.", "HISS relaxation of the perfect supercell, and band edges in the primitive cell, in our DFT code (190 atoms): 28 s on one H200.", "r²SCAN in our DFT code: both charges' relaxations, the points of both curves, and the searches for lower electronic states (190 atoms): 606 s on 32 vCPUs (Intel Xeon 6975P-C).", "r²SCAN relaxation of the perfect supercell, and band edges in the primitive cell, in our DFT code (190 atoms): 12 s on 32 vCPUs (AMD EPYC)."]}